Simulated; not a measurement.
{"formula": "Sr2AgGe2Si", "space_group": "Fmmm", "property": "orbital make-up of the electronic states", "method": {"name": "r²SCAN, with Löwdin's projections of the states", "program": "our DFT code", "known_error": "In our tests on 61 crystals, our DFT code and VASP agreed within 0.05 eV on a centre and 1 point on a share nine times in ten, but another choice of orbitals often changes a share by 10 to 60% of itself, and typically moves a centre by 0.1 eV, or by 0.3 for an early metal's d and 0.7 for a metal's p."}, "notes": ["Our DFT code projects the states on free atoms' orbitals, made orthogonal by Löwdin's method, and our own script averages over energy, so counts and shares are approximate.", "A shell's centre is the mean energy of the middle 80% of its filled states, over all its element's atoms, and its marks are the means around their 10% and 90% points. Its count includes its share of the bonds, so a formally empty shell has one too.", "Energies are from the Fermi level, and states are counted down to −12 eV, or −17 for Ge 4s, Ge 4p and Si 3p. A shell may have gaps between its marks, so its centre is a mean and needn't be a level. Weight in a distant band can pull a mark far out, and the centre too.", "Densities of states are of both spins, and are converged to about 5%, except beside narrow peaks and in dips. Those at the Fermi level are averaged over about 0.1 eV, so beside a steep edge they take in its tail.", "The rest of the states lies in shells that aren't named, such as most elements' outer s, or in no orbital, as between the atoms. Most metals' empty p shells aren't projected on, so their neighbours' counts and shares take in part of that weight.", "The empty d shell of Sr is projected on for the shares, and not for the counts.", "The d shell of Sr is wide enough to take in part of the neighbours' states, so its weight at the Fermi level can be too high."], "structure": {"cell": {"a": 8.608, "b": 9.27, "c": 14.909}, "sites": [["Sr", "8f", 0.25, 0.25, 0.25], ["Sr", "8h", 0, 0.2482, 0], ["Ag", "8i", 0, 0, 0.329], ["Ge", "16n", 0.2443, 0, 0.0829], ["Si", "8i", 0, 0, 0.1627]], "relaxed_in": "r²SCAN", "starting_structure": "a calculated one from the Open Quantum Materials Database"}, "values": {"filled_shells": {"Ag 4d": {"electrons_per_atom": 9.8, "centre_eV": -5.56, "lower_mark_eV": -6.2, "upper_mark_eV": -4.7}, "Ge 4s": {"electrons_per_atom": 1.5, "centre_eV": -8.93, "lower_mark_eV": -11.0, "upper_mark_eV": -4.0}, "Ge 4p": {"electrons_per_atom": 3.4, "centre_eV": -2.8, "lower_mark_eV": -6.9, "upper_mark_eV": -0.8}, "Si 3p": {"electrons_per_atom": 3.4, "centre_eV": -2.85, "lower_mark_eV": -7.2, "upper_mark_eV": -0.7}}, "states_at_the_fermi_level_per_eV_per_atom": 0.14, "mean_states_per_eV_per_atom_in_ranges_from_the_fermi_level": {"−1.5 to 0 eV": 0.33, "−0.3 to 0 eV": 0.17, "0 to 0.3 eV": 0.15, "0 to 1.5 eV": 0.34}, "shares_at_the_fermi_level_percent": {"Sr 4d": 40, "Ge 4p": 35, "Si 3p": 12, "Ag 4d": 2, "Ge 4s": 1, "the rest": 11}, "states_at_the_fermi_level_per_eV_per_atom_of_its_element": {"Sr 4d": 0.16, "Ag 4d": 0.014, "Ge 4s": 0.005, "Ge 4p": 0.14, "Si 3p": 0.095}}, "ground_state": {"method": "r²SCAN", "program": "our DFT code", "energy_above_hull_meV_per_atom": 3, "magnetic_order": "none"}, "notes_on_the_results": {"notes": ["Within 1.5 eV of the Fermi level the density of states, per eV and atom and averaged over about 0.1 eV, is highest (0.63) at −0.90 eV. It stays above half of that from −1.13 to −0.58 eV. Within 1.5 eV of the Fermi level it is lowest (0.14) at the Fermi level."]}, "run_times": {"this_property": ["Our DFT code, r²SCAN single point with density of states, 2 runs (12 atoms, 6×6×6 k-mesh, 12×12×12 k-mesh for the density of states): 46 to 50 s each on 16 vCPUs (AMD EPYC).", "Of these, the runs added for the analysis of the shells (methods run: r²SCAN) used 12 vCPU-minutes.", "Of these, the runs added for the analysis of the Fermi level (methods run: r²SCAN) used 13 vCPU-minutes.", "A calculation may also rest on runs that weren't added for it."]}}